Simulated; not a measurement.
{"formula": "CaAlSiN3", "space_group": "P2_1", "property": "spin–orbit splittings at the band edges", "method": {"name": "r²SCAN with spin–orbit coupling", "program": "dft", "known_error": "In our tests on 11 semiconductors with no atom heavier than tellurium, r²SCAN's split-off energies were typically 5% under the measured ones (in Carrier and Wei, arXiv:cond-mat/0403409), while its gaps are usually too narrow, and its spin splittings have had only one test against measurement (Sakano et al., arXiv:1205.3005)."}, "notes": ["The bands, and so the gap, were made self-consistent with spin–orbit coupling, with no atom moved.", "Coordinates of k are in the reciprocal axes of the conventional cell.", "The remaining notes are on the crystal's structure and ground state.", "The gap in r²SCAN is typically 20 to 30% too narrow, by our tests."], "values": {"r²SCAN_gap_without_the_coupling_eV": 3.83, "r²SCAN_gap_with_the_coupling_eV": 3.83, "valence_top_at": "near k = (0, 0.17, 0)", "conduction_bottom_at": "Γ", "valence_spin_splitting_meV": 0, "conduction_spin_splitting_meV": 0, "conduction_spin_splitting_coefficient_α_eV_Å": "under 0.05"}, "measured": ["Measured on CaAlSiN3 (alloy, Cmc21): band gap 5.0 eV.", "Measured on CaAlSiN3 (orthorhombic, Cmc21): band gap 4.91 eV."], "structure": {"cell": {"a": 5.648, "b": 5.043, "c": 5.662, "beta": 119.6}, "sites": [["Ca", "2a", 0.1905, 0, 0.0059], ["Al", "2a", 0.1683, 0.4686, 0.6528], ["Si", "2a", 0.4833, 0.9722, 0.6499], ["N", "2a", 0.1739, 0.1059, 0.5836], ["N", "2a", 0.2604, 0.5061, 0.0166], ["N", "2a", 0.4213, 0.6305, 0.5672]], "relaxed_in": "r²SCAN", "starting_structure": "a guess, made by putting other elements into another crystal's structure, and relaxing or resizing it with learned potentials"}, "ground_state": {"method": "r²SCAN", "program": "dft", "energy_above_hull_meV_per_atom": 0, "magnetic_order": "none"}, "notes_on_the_results": {"notes": ["Without the coupling, neither edge is a threefold level that lies clear of the other bands, so no split-off energy is given.", "Spins at the valence edge: the band's two branches lie within 1 meV of each other. The edge is a valley away from the k-points at which time reversal makes them meet, so it has no linear coefficient.", "Spins at the conduction edge: the band's two branches lie within 1 meV of each other. Near Γ they have no splitting that is linear in k, or one with a coefficient under 0.05 eV Å."]}, "run_times": {"this_property": ["r²SCAN+SOC single point with band energies (12 atoms, 64 k-points, with a search for the band edges over many further k-points): 26 s on 16 vCPUs (AMD EPYC)."]}}